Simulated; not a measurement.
{"property": "hyperfine couplings of a paramagnetic defect, as ESR and ENDOR would see them", "host": "tetragonal SrTiO₃", "formula": "SrTiO3", "defect": "Cr on a site of Ti", "symbol": "Cr_Ti", "charge": 0, "spin_S": "1", "method": "Every coupling is calculated by DFT, and not measured, in the plane-wave PAW program VASP 6.6.1 (a patched build), with the tensors as in Szász, Hornos, Marsman and Gali (Phys. Rev. B 88, 075202). Each is under its method's name: the screened hybrid HSE06; DD-PBE0, an unscreened hybrid with a share of 1/ε∞ = 0.177 of exact exchange (with ε∞ from r²SCAN in our DFT code); the meta-GGA r²SCAN; or the GGA PBEsol. With less exact exchange a trapped carrier tends to spread further. The cell has 130 sites, on r²SCAN's lattice from our DFT code, with the Γ point alone, a cutoff of 400 eV and the PAW files Cr_pv, O, Sr_sv_GW and Ti_sv. The starting structure and the spin came from an earlier search over sites, shapes and spins, in r²SCAN and HSE06 in our DFT code. HSE06 relaxed it at that spin, aiming at forces under 0.05 eV/Å. Each method was then made self-consistent at that one structure and spin, from HSE06's orbitals. The contact term includes VASP's perturbative term for the core's polarisation at Cr, O and Ti, which VASP finds with a GGA's potential in every method. No zero-field splitting is given, since this method can't give one for spins on heavier atoms or on separate anions. The calculation is scalar-relativistic, with no spin–orbit coupling, and so has no g shift and no orbital term. It has no vibrations either. Nuclear spins, moments and abundances are from EasySpin's table, after Stone (IAEA INDC(NDS)-0658 and 0650).", "lab_check": "For transition-metal guests' own nuclei, the method missed its check against 28 measured couplings: HSE06's median error in a coupling's size was 39%, with 8 within 30%. DD-PBE0's was 39%, r²SCAN's 51% and PBEsol's 48%. Even the 16 d³ and d⁵ ions of V to Fe, which have little orbital moment, were all too small in size in HSE06, by 30 to 57%. The 5 d⁷ and d⁸ ions of Co, Ni and Cu, whose orbital term is left out, were all too large, by 15 to 216%. For nuclei other than transition-metal guests' own, the method passed its check against 73 measured couplings of 45 centres: HSE06's median error in a coupling's size was 7%, with 65 within 30%. DD-PBE0's was 7%, r²SCAN's 10% and PBEsol's 19%. HSE06's median error in 16 measured quadrupole couplings' sizes was 8%, and 58 of 71 centres had the point group of their source's model. Signs weren't checked, and many of the measured values were read from abstracts or from others' tables. Another 8 measured centres have no finished calculation.", "known_error": "In tests in HSE06 on a few centres, the largest coupling of the atom with the most spin changed by up to 7% in a cell twice as large (5 centres, in SiC, AlN, Si₃N₄ and HfO₂), by up to 3% with a higher cutoff and finer grids (9 centres), and by under 1% when relaxed further (10). In the first two of those tests, weaker couplings changed by up to 11% and 6%. All of those were at the Γ point. For five more centres in smaller cells of InGaZnO₄, In₂O₃ and ZnO, three of them at a mean-value point, the higher cutoff and finer grids changed none by over 4%. In narrower gaps the spin reaches further, and the errors are larger: for Se⁺ in Si, in PBEsol, 512 sites on a mesh changed the nearest Si's coupling by about 20%, and a weaker one by over a factor of two. Each PAW file was tested on a few small radicals or free ions, against all-electron X2C in PySCF in the same functional, with the coupling's operator by our own code. Each isotope below has VASP's error in a for the worst test with s-like spin, and for the worst with pure p or d spin, whose a comes from polarisation alone, where there was such a test. Those errors are percentages of the all-electron HSE06 value, and a positive one lies on the side away from zero. With p or d spin, much of r²SCAN's and PBEsol's difference from HSE06 in a is this error in the core's treatment, so b and the atoms' spins compare the functionals more fairly. The field gradients weren't tested in that way. Quadrupole couplings of B, Zn, Ga, Ge and In may be somewhat off. Searching 47 defects again, with three times the random moves, found a state that was over 0.1 eV lower at 5 of their 154 stable charges (3%), all in oxides.", "definitions": "Couplings are for H = S·A·I, with the state's whole spin S, and include the sign of the isotope's magnetic moment. The isotropic part a is the contact term. The axial part b is half of the dipolar principal value of largest size, so an axial tensor has a + 2b along its axis and a − b across it. At g = 2, 28.0 MHz splits a line by 1 mT. Vzz is the electric field gradient's principal value of largest size, and η is |Vxx − Vyy|/|Vzz|. In the methods other than HSE06, b and Vzz are from the principal values whose axes lie nearest to HSE06's. An atom's spin is the net spin, in electrons, of all the space that is nearer to it than to any other atom, so a vacancy's is shared among its neighbours. The parts by angular momentum are those within its PAW sphere, which misses much of a diffuse orbital and can take in some of a neighbour's. Places are in Å from the defect's middle. They and the axes are in the Cartesian frame of the primitive cell below. A small v is a vacancy.", "notes": ["For Cr in r²SCAN we replaced the core term by that atom's d spin times the ratio of the two in the other methods. ", "Spin lies in the d shell of Cr. Except in high-spin d⁵ and octahedral d³, the missing orbital term can change its couplings by up to a factor of three, or even their sign.", "In the search for starts, HSE06's perfect cell of this host gained energy by distorting, so some of the distortion here may be the host's own."], "structure_in_HSE06": {"in_words": "One Cr lies on a 6-fold site of Ti, with 6 O at 1.80 to 2.01 Å.", "atoms_as_element_x_y_z_spin": ["Cr 0.00 0.00 0.00 1.93", "O -0.06 0.01 -1.80 -0.01", "O 1.30 1.25 0.16 -0.01", "O 1.31 -1.46 0.02 0.03", "O -1.40 1.39 0.09 0.02", "O -1.45 -1.37 0.04 0.00", "O -0.09 -0.12 2.00 0.00", "Sr -0.01 2.72 -1.93 0.00", "Sr 2.74 -0.03 -1.93 0.00", "Sr 0.00 2.72 1.96 0.00", "Sr -2.76 -0.02 -1.93 0.00", "Sr 0.00 -2.76 -1.93 0.00", "Sr 2.74 -0.03 1.96 0.00", "Sr -2.76 -0.03 1.96 0.00", "Sr 0.00 -2.77 1.95 0.00"]}, "spin_on_all_atoms_by_element": {"HSE06": {"Cr": 1.93, "O": 0.04, "Sr": 0.01, "Ti": 0.02}, "DD-PBE0": {"Cr": 1.9, "O": 0.06, "Sr": 0.01, "Ti": 0.03}, "r²SCAN": {"Cr": 1.87, "O": 0.06, "Sr": 0.01, "Ti": 0.06}, "PBEsol": {"Cr": 1.73, "O": 0.13, "Sr": 0.01, "Ti": 0.12}}, "isotopes": {"⁵³Cr": {"I": "3/2", "γ/2π_MHz/T": -2.411, "Q_barn": -0.15, "natural_abundance_percent": 9.501, "tests_on_radicals": {"with pure d spin": {"all_electron_a_in_HSE06_MHz": 62.9, "VASP's_error_percent": {"HSE06": 1, "r²SCAN": 27, "PBEsol": 7}}}}, "¹⁷O": {"I": "5/2", "γ/2π_MHz/T": -5.774, "Q_barn": -0.0256, "natural_abundance_percent": 0.038, "tests_on_radicals": {"with s-like spin": {"all_electron_a_in_HSE06_MHz": -275, "VASP's_error_percent": {"HSE06": 3, "r²SCAN": 15, "PBEsol": 6}}, "with pure p spin": {"all_electron_a_in_HSE06_MHz": -58.8, "VASP's_error_percent": {"HSE06": 5, "r²SCAN": 69, "PBEsol": 19}}, "VASP's_error_in_b_in_HSE06_percent": 2}}, "⁴⁷Ti": {"I": "5/2", "γ/2π_MHz/T": -2.404, "Q_barn": 0.302, "natural_abundance_percent": 7.44, "tests_on_radicals": {"with pure d spin": {"all_electron_a_in_HSE06_MHz": 54.8, "VASP's_error_percent": {"HSE06": 21, "r²SCAN": -7}}, "with s-like spin": {"all_electron_a_in_HSE06_MHz": -40.1, "VASP's_error_percent": {"HSE06": -18, "r²SCAN": 28, "PBEsol": -20}}, "VASP's_error_in_b_in_HSE06_percent": 6}}}, "about_the_shells": "No symmetry was imposed on the runs. The approximate point group has those of the crystal's operations that keep the nearby atoms within 0.07 Å (0.2 Å in a flexible network, if its bonds match), and the main spins and their couplings within 15%, in HSE06 or on a mesh if one was run. Spins and tensors are averaged over it, since the supercell and its k-point often have less symmetry than the defect. Where they split like nuclei by more than that, the group found is too low. A shell is the nuclei of one element that lie about as far from the defect's middle and whose principal values match within about 5% of the largest, by symmetry or by chance. Its values are their mean, and its place, neighbours and axis are those of one of them. Only the defect's own atoms, those with the most spin and the most strongly coupled are given, and none that lies nearly as close to the defect's image in the next cell. The values are for one frozen structure, whose spin can be gathered on fewer atoms than ESR finds. A real centre that hops or tunnels between like distortions shows their average, and one on another of the host's sites may differ.", "approximate_point_group": "C1", "shells": [{"nucleus": "⁵³Cr", "count": 1, "role": "the defect's own and the one with the most spin in HSE06", "place_Å": "0.00 0.00 0.00", "neighbours": "6 O at 1.80 to 2.01 Å", "spin_on_each_atom": {"HSE06": 1.933, "DD-PBE0": 1.895, "r²SCAN": 1.871, "PBEsol": 1.731}, "spin_in_its_sphere_in_HSE06": {"s": 0.015, "p": 0.019, "d": 1.918}, "isotropic_a_MHz": {"HSE06": 29.4, "DD-PBE0": 28.6, "r²SCAN": 24.5, "PBEsol": 25.9}, "core's_part_of_a_in_HSE06_MHz": 55.3, "axial_b_MHz": {"HSE06": -13.2, "DD-PBE0": -12.9, "r²SCAN": -11.9, "PBEsol": -11.5}, "principal_values_in_HSE06_MHz": [42.6, 42.6, 2.96], "axis_of_b_in_HSE06": "-0.69 0.73 0.02", "quadrupole_coupling_eQVzz/h_MHz": {"HSE06": 27.8, "DD-PBE0": 26.3, "r²SCAN": 23.6, "PBEsol": 20.6}, "η_in_HSE06": 0.2}, {"nucleus": "¹⁷O", "count": 1, "place_Å": "-0.06 0.01 -1.80", "from_the_nearest_atom_with_the_most_spin_Å": 1.8, "neighbours": "1 Cr at 1.80 Å, 1 Ti at 2.14 Å and 4 Sr at 2.71 to 2.80 Å", "spin_on_each_atom": {"HSE06": -0.015, "DD-PBE0": -0.007, "r²SCAN": -0.01, "PBEsol": 0.014}, "spin_in_its_sphere_in_HSE06": {"s": -0.001, "p": -0.024}, "isotropic_a_MHz": {"HSE06": 2.88, "DD-PBE0": 2.33, "r²SCAN": 1.67, "PBEsol": 2.01}, "core's_part_of_a_in_HSE06_MHz": -1.63, "axial_b_MHz": {"HSE06": -7.11, "DD-PBE0": -7.02, "r²SCAN": -6.91, "PBEsol": -6.59}, "principal_values_in_HSE06_MHz": [13.4, -11.3, 6.58], "axis_of_b_in_HSE06": "-0.68 0.73 0.04", "quadrupole_coupling_eQVzz/h_MHz": {"HSE06": 3.41, "DD-PBE0": 3.3, "r²SCAN": 3.22, "PBEsol": 2.85}, "η_in_HSE06": 0.74}, {"nucleus": "¹⁷O", "count": 1, "place_Å": "1.30 1.25 0.16", "from_the_nearest_atom_with_the_most_spin_Å": 1.81, "neighbours": "1 Cr at 1.81 Å, 1 Ti at 2.12 Å and 2 Sr at 2.63 to 2.67 Å", "spin_on_each_atom": {"HSE06": -0.009, "DD-PBE0": -0.002, "r²SCAN": -0.005, "PBEsol": 0.017}, "spin_in_its_sphere_in_HSE06": {"s": -0.001, "p": -0.02}, "isotropic_a_MHz": {"HSE06": 2.62, "DD-PBE0": 2.1, "r²SCAN": 1.28, "PBEsol": 1.83}, "core's_part_of_a_in_HSE06_MHz": -1.25, "axial_b_MHz": {"HSE06": -6.81, "DD-PBE0": -6.77, "r²SCAN": -6.74, "PBEsol": -6.54}, "principal_values_in_HSE06_MHz": [12.2, -11.0, 6.66], "axis_of_b_in_HSE06": "-0.70 0.72 0.02", "quadrupole_coupling_eQVzz/h_MHz": {"HSE06": 3.3, "DD-PBE0": 3.2, "r²SCAN": 3.14, "PBEsol": 2.78}, "η_in_HSE06": 0.93}, {"nucleus": "¹⁷O", "count": 1, "place_Å": "1.31 -1.46 0.02", "from_the_nearest_atom_with_the_most_spin_Å": 1.96, "neighbours": "1 Ti at 1.92 Å, 1 Cr at 1.96 Å and 2 Sr at 2.68 to 2.69 Å", "spin_on_each_atom": {"HSE06": 0.03, "DD-PBE0": 0.032, "r²SCAN": 0.038, "PBEsol": 0.036}, "spin_in_its_sphere_in_HSE06": {"p": 0.013}, "isotropic_a_MHz": {"HSE06": 1.65, "DD-PBE0": 1.51, "r²SCAN": -1.03, "PBEsol": 1.87}, "core's_part_of_a_in_HSE06_MHz": 1.27, "axial_b_MHz": {"HSE06": 1.98, "DD-PBE0": 1.93, "r²SCAN": 1.42, "PBEsol": 1.86}, "principal_values_in_HSE06_MHz": [5.61, -0.64, -0.02], "axis_of_b_in_HSE06": "-0.52 0.84 -0.16", "quadrupole_coupling_eQVzz/h_MHz": {"HSE06": -3.02, "DD-PBE0": -2.9, "r²SCAN": -2.8, "PBEsol": -2.54}, "η_in_HSE06": 0.03}, {"nucleus": "¹⁷O", "count": 1, "place_Å": "-1.40 1.39 0.09", "from_the_nearest_atom_with_the_most_spin_Å": 1.97, "neighbours": "1 Ti at 1.89 Å, 1 Cr at 1.97 Å and 2 Sr at 2.69 to 2.70 Å", "spin_on_each_atom": {"HSE06": 0.025, "DD-PBE0": 0.027, "r²SCAN": 0.032, "PBEsol": 0.029}, "spin_in_its_sphere_in_HSE06": {"s": -0.001, "p": 0.009}, "isotropic_a_MHz": {"HSE06": 1.88, "DD-PBE0": 1.71, "r²SCAN": -0.76, "PBEsol": 2.03}, "core's_part_of_a_in_HSE06_MHz": 0.91, "axial_b_MHz": {"HSE06": 1.63, "DD-PBE0": 1.57, "r²SCAN": 1.11, "PBEsol": 1.47}, "principal_values_in_HSE06_MHz": [5.14, 0.55, -0.05], "axis_of_b_in_HSE06": "0.81 -0.54 -0.22", "quadrupole_coupling_eQVzz/h_MHz": {"HSE06": -2.75, "DD-PBE0": -2.63, "r²SCAN": -2.53, "PBEsol": -2.28}, "η_in_HSE06": 0.03}, {"nucleus": "¹⁷O", "count": 1, "place_Å": "-1.45 -1.37 0.04", "from_the_nearest_atom_with_the_most_spin_Å": 1.99, "neighbours": "1 Ti at 1.90 Å, 1 Cr at 1.99 Å and 3 Sr at 2.68 to 2.77 Å", "spin_on_each_atom": {"HSE06": 0.001, "DD-PBE0": 0.002, "r²SCAN": 0.001, "PBEsol": 0.004}, "spin_in_its_sphere_in_HSE06": {"s": -0.001, "p": -0.008}, "isotropic_a_MHz": {"HSE06": 1.93, "DD-PBE0": 1.7, "r²SCAN": 0.82, "PBEsol": 1.75}, "core's_part_of_a_in_HSE06_MHz": -0.54, "axial_b_MHz": {"HSE06": -1.78, "DD-PBE0": -1.75, "r²SCAN": -1.71, "PBEsol": -1.57}, "principal_values_in_HSE06_MHz": [4.2, 3.22, -1.64], "axis_of_b_in_HSE06": "-0.66 0.75 0.02", "quadrupole_coupling_eQVzz/h_MHz": {"HSE06": -2.46, "DD-PBE0": -2.32, "r²SCAN": -2.23, "PBEsol": -1.92}, "η_in_HSE06": 0.21}, {"nucleus": "¹⁷O", "count": 1, "place_Å": "-0.09 -0.12 2.00", "from_the_nearest_atom_with_the_most_spin_Å": 2.01, "neighbours": "1 Ti at 1.89 Å, 1 Cr at 2.01 Å and 2 Sr at 2.65 to 2.67 Å", "spin_on_each_atom": {"HSE06": 0.001, "DD-PBE0": 0.002, "r²SCAN": 0.001, "PBEsol": 0.004}, "spin_in_its_sphere_in_HSE06": {"s": -0.001, "p": -0.008}, "isotropic_a_MHz": {"HSE06": 1.83, "DD-PBE0": 1.62, "r²SCAN": 0.62, "PBEsol": 1.72}, "core's_part_of_a_in_HSE06_MHz": -0.54, "axial_b_MHz": {"HSE06": -1.52, "DD-PBE0": -1.46, "r²SCAN": -1.39, "PBEsol": -1.23}, "principal_values_in_HSE06_MHz": [3.69, 3.0, -1.21], "axis_of_b_in_HSE06": "-0.67 0.74 -0.01", "quadrupole_coupling_eQVzz/h_MHz": {"HSE06": -2.34, "DD-PBE0": -2.21, "r²SCAN": -2.13, "PBEsol": -1.81}, "η_in_HSE06": 0.13}, {"nucleus": "⁴⁷Ti", "count": 2, "place_Å": "-2.73 2.73 -0.01", "from_the_nearest_atom_with_the_most_spin_Å": 3.86, "neighbours": "6 O at 1.87 to 2.06 Å", "spin_on_each_atom": {"HSE06": 0.003, "DD-PBE0": 0.005, "r²SCAN": 0.01, "PBEsol": 0.02}, "spin_in_its_sphere_in_HSE06": {"p": -0.001, "d": 0.003}, "isotropic_a_MHz": {"HSE06": 0.87, "DD-PBE0": 0.88, "r²SCAN": 0.73, "PBEsol": 1.16}, "core's_part_of_a_in_HSE06_MHz": 0.09, "axial_b_MHz": {"HSE06": 0.02, "DD-PBE0": 0.03, "r²SCAN": 0.05, "PBEsol": 0.06}, "principal_values_in_HSE06_MHz": [0.92, 0.87, 0.82], "quadrupole_coupling_eQVzz/h_MHz": {"HSE06": 3.94, "DD-PBE0": 3.94, "r²SCAN": 4.02, "PBEsol": 3.84}, "η_in_HSE06": 0.38}], "agreement_between_methods": {"about": "Each is against HSE06. The overlap is 1 − Σ|s − s′|/Σ(|s| + |s′|) over all atoms, and is 1 where their spins are the same. The counts and the mean are over the shells above that have a principal value of 5 MHz or more in HSE06, and the mean is of the changes' sizes, in the principal value whose axis lies nearest to that of HSE06's largest.", "DD-PBE0": {"overlap_of_the_atoms'_spins": 0.98, "shells_with_the_same_sign_of_a": "5 of 5", "same_strongest_shell": true, "mean_change_in_the_largest_principal_value_percent": 4}, "r²SCAN": {"overlap_of_the_atoms'_spins": 0.97, "shells_with_the_same_sign_of_a": "3 of 5", "same_strongest_shell": true, "mean_change_in_the_largest_principal_value_percent": 34}, "PBEsol": {"overlap_of_the_atoms'_spins": 0.9, "shells_with_the_same_sign_of_a": "5 of 5", "same_strongest_shell": true, "mean_change_in_the_largest_principal_value_percent": 8}}, "host_crystal": {"space_group": "I4/mcm", "primitive_cell_Å": ["-5.5178 0.0000 0.0000", "0.0000 -5.5178 0.0000", "2.7589 2.7589 3.9129"], "supercell_matrix": [[-2, 1, 0], [-1, -1, 1], [2, 1, 3]], "nearest_image_Å": 12.3}, "run_times": ["a rough start in PBEsol or PBEsol+U, an HSE06 relaxation, and the couplings in HSE06 and then in the three other methods, in VASP (130 atoms): 7,470 s on 16 vCPUs (AMD EPYC)."]}